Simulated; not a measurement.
{"fragment": "AlCl3", "formula": "AlCl3", "face": "Rh(100)", "about": "Part of a network of reactions for the thermal atomic layer deposition of Rh on itself. The slab was cut from the crystal at rev-vdW-DF2's lattice (a = 3.811 Å), and is 7.6 Å thick, with its lowest 60% of atoms held. In rev-vdW-DF2 its surface energy is 14% above that of the lowest face that was tried, (111). In rev-vdW-DF2's tests of this slab with Cl, CO and an adatom, a finer k-mesh than the energies' moved an energy of adsorption by up to 0.01 eV (0.6%), a wider cell (where the site was the same) by 0.007 eV (0.4%), and more held layers by 0.02 eV (1.1%), where the percentages are of those energies' mean size.", "method": "Plane-wave PAW DFT. rev-vdW-DF2 made the structures and vibrations, from starts that learned potentials proposed, and r²SCAN+rVV10, optB88-vdW and RPBE are single points on those structures. optB88-vdW is close kin to rev-vdW-DF2, so their agreement shows little, and RPBE has no dispersion, so it binds large fragments too weakly. A star marks what is adsorbed. Each fragment is alone in its cell on a clean face, where a film that grows is crowded and rough. Energies are electronic, with no zero-point energy unless they say so. The slab is Rh80, with its lowest 48 atoms held, in a cell of 1.16 nm² by 25 Å, with a dipole correction. Its k-mesh is 2×2 shifted for structures and 3×3 for energies, which are extrapolated from a Gaussian smearing of 0.2 eV. Each energy had a search for lower electronic states. rev-vdW-DF2's also tested for a magnet, and the other methods have spin only where it found one. Free molecules and solids were relaxed in rev-vdW-DF2 too, in cells and meshes of their own, and each method has one cutoff for them and the slab. Atoms count as bonded within 1.22 times the sum of their covalent radii plus 0.1 Å, and hollows of different stacking aren't told apart. Wavenumbers are with the slab held still, so by the reduced mass the stretch of a bond to one of its atoms is too low, by up to about half where that atom is much the lighter.", "search": "The learned potential PET-MAD relaxed 112 starts, which were made by bringing the free molecule down onto the face, and as that could put its centre on the slab, 48 more that were docked. It then tried 64 changes to the lowest. Another learned potential relaxed 144 more starts. DFT relaxed 5 of the proposed structures.", "known_errors": ["Against 9 binding energies of H, O and small molecules on Ru, Rh and Ir, derived from measurements, the mean absolute error was 0.33 eV (29% of the mean size) in rev-vdW-DF2, 0.49 (43%) in r²SCAN+rVV10, 0.33 (29%) in optB88-vdW and 0.29 (25%) in RPBE. In rev-vdW-DF2, all of them were too strong. RPBE's error is mostly that of NH₃ and two alkanes, which it binds too weakly or not at all. In rev-vdW-DF2, 7 differences between them of over 0.2 eV (0.61 on average) were 25% off, and 100% had the right sign. So rev-vdW-DF2 missed our pass mark (0.2 eV and 25%, with differences under 50% off and 85% right in sign). Trends between faces are barely tested. No measured case had a halogen, a precursor or a large ligand, or was on Mo or a compound.", "In all 26 whole reactions that were checked against tabulated enthalpies (of metal halides, carbonyls and RuO₄), all four methods put the way from the gaseous precursor to the film too far uphill, by a mean 1.6 to 1.9 eV a molecule (47% to 57% of the mean size). Their spread doesn't show this error, and how it's shared among the steps is unknown.", "A random 75 early fragments were searched again, about three times as hard and from another seed. In rev-vdW-DF2 that found a state over 0.1 eV lower (3% of a mean formation energy) in 6 of them, by at most 0.8 eV. The larger ones among them had had about 50 to 65 starts on PET-MAD, where later ones have 112."], "first_starts_that_became_something_else_on_PET-MAD": {"AlCl2* + Cl*": 21, "AlCl* + 2 Cl*": 8}, "adsorption_energy_eV": {"reaction": "AlCl3(g) → AlCl3*", "rev-vdW-DF2": -2.42, "r²SCAN+rVV10": -2.83, "optB88-vdW": -2.41, "RPBE": -1.2, "range": "1.63 eV, 74% of their mean size (0.42 eV without RPBE)", "signs": "agree"}, "formation_energy_eV": {"reaction": "Al(solid) + 3 HCl(g) → AlCl3* + 1.5 H2(g)", "rev-vdW-DF2": -5.42, "r²SCAN+rVV10": -5.95, "optB88-vdW": -5.69, "RPBE": -4.09, "range": "1.86 eV, 35% of their mean size (0.53 eV without RPBE)", "signs": "agree"}, "desorption": {"about": "Whole, by detailed balance with an ideal gas, assuming that every collision sticks with no barrier, on 15 sites a nm². It may react sooner. The adsorbate's atoms vibrate harmonically on a rigid slab, with imaginary modes and those under 50 cm⁻¹ raised to that, which understates the entropy of what is loosely bound.", "°C": [200, 300, 400], "rev-vdW-DF2_zero_point_change_on_adsorbing_eV": 0.01, "free_energy_of_adsorption_at_10_Pa_eV": {"rev-vdW-DF2": [-1.16, -0.92, -0.67], "r²SCAN+rVV10": [-1.58, -1.33, -1.08], "optB88-vdW": [-1.15, -0.91, -0.66], "RPBE": [0.05, 0.3, 0.55]}, "log10_rate_constant_per_s": {"rev-vdW-DF2": [-8.6, -4.3, -1.3], "r²SCAN+rVV10": [-12.9, -7.9, -4.3], "optB88-vdW": [-8.4, -4.2, -1.2], "RPBE": [4.4, 6.5, 7.9], "range": [17.3, 14.4, 12.2], "range_without_RPBE": [4.5, 3.7, 3.1]}}, "in_rev-vdW-DF2": {"bonded": "Al to 3 Rh; Cl to 1 Rh; Cl to 2 Rh", "bonds_to_the_slab_Å": {"Al1–Rh(s)": [2.42, 2.81, 3.05], "Cl2–Rh(s)": [2.44], "Cl4–Rh(s)": [2.5, 2.51]}, "own_bonds_Å": {"Al1–Cl2": 2.26, "Al1–Cl3": 2.12, "Al1–Cl4": 2.33}, "bader_charge_e": 0.17, "bader_charges_e": {"Al1": 2.21, "Cl2": -0.65, "Cl3": -0.79, "Cl4": -0.6}, "work_function_eV": {"clean": 5.37, "with_it": 5.71}, "d_band_centre_of_the_bonded_atoms_when_clean_eV": -1.69, "largest_move_of_a_slab_atom_Å": 0.1, "wavenumbers_cm-1": "28 44 58 77 111 133 171 188 221 298 348 511", "poses_and_their_eV_above_it_on_the_structures_mesh": [["Al to 3 Rh; Cl to 1 Rh; Cl to 2 Rh", 0.0], ["Al to 3 Rh; Cl to 2 Rh; Cl to 1 Rh", 0.0], ["Al to 4 Rh; Cl to 1 Rh (×3)", 0.03], ["Al to 4 Rh; Cl to 1 Rh (×2)", 0.05]], "structure_Å": "Al1 0.00 0.00 2.13; Cl2 -0.82 2.07 2.51; Cl3 -0.33 -1.21 3.84; Cl4 2.28 0.50 2.13; Rh(s) -0.65 1.83 0.10; Rh(s) -0.64 -0.87 -0.03; Rh(s) 2.05 -0.92 0.07; Rh(s) 2.09 1.89 0.06"}, "run_times": ["a search for a fragment's poses with the learned potential PET-MAD (84 atoms): 764 s on 16 vCPUs (Intel Xeon).", "relaxations with a learned potential, and not DFT (84 atoms): 17 s on one shared H100.", "rev-vdW-DF2 relaxation of a slab, 6 runs (80 to 84 atoms): 67 to 445 s each on 16 vCPUs (Intel Xeon).", "rev-vdW-DF2 single point on a slab, with a search for lower electronic states, 4 runs (80 to 84 atoms): 36 to 515 s each on 16 vCPUs (AMD EPYC, Intel Xeon).", "r²SCAN+rVV10 single point on a slab, with a search for lower electronic states, 2 runs (80 to 84 atoms): 157 to 257 s each on 16 vCPUs (AMD EPYC).", "optB88-vdW single point on a slab, with a search for lower electronic states, 2 runs (80 to 84 atoms): 54 to 129 s each on 16 vCPUs (AMD EPYC, Intel Xeon).", "RPBE single point on a slab, with a search for lower electronic states, 2 runs (80 to 84 atoms): 50 to 153 s each on 16 vCPUs (AMD EPYC, Intel Xeon).", "rev-vdW-DF2 force constants of an adsorbate by finite differences in the DFT code (84 atoms): 389 s on 16 vCPUs (AMD EPYC)."]}